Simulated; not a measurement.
{"formula": "SnTaS2", "space_group": "P-6m2", "property": "optical response and colour of a metal", "method": {"name": "r²SCAN", "program": "dft", "known_error": "In our tests on 21 metals, its reflectance near 633 nm missed the measured one by 4 percentage points in the median, but by 19 to 28 in copper, TiN and AuAl₂, and in an earlier test by 38 in VN."}, "notes": ["The spectrum is that of independent particles, without local fields or spin–orbit coupling. The free electrons' damping isn't calculated, but taken as 0.1 eV. The transitions between bands are smeared by 0.1 eV, and their lifetimes, which would smooth peaks and dips, are left out.", "A reflectance is a flat surface's at normal incidence, and the colour is that of its mirror reflection in daylight. They and ε are means over polarisations. The film is free-standing and has that mean ε, and the sunlight is AM1.5G. The sphere is far smaller than the wavelength, and a value for a range is a mean over photon energy. The dip is the lowest clear local minimum from 390 to 750 nm, and its place is only rough.", "The lowest plasmon is taken as the first energy at which ε₁ rises through zero with an ε₂ under 2, or under 5 if that zero is sharp. The strongest peak of energy loss can lie far higher. Over 8 eV ε₁ often grazes zero, so the plasmon can be many eV wide, and another zero could have counted. Its energy hasn't been tested against measurement."], "structure": {"cell": {"a": 3.327, "c": 8.765}, "sites": [["Sn", "1a", 0, 0, 0], ["Ta", "1d", "1/3", "2/3", 0.5], ["S", "2g", 0, 0, 0.3229]], "relaxed_in": "r²SCAN", "starting_structure": "a calculated one from the Alexandria database"}, "values": {"unscreened_plasma_energy_of_free_electrons_eV": 4.58, "least_unscreened_plasma_energy_over_polarisations_eV": 2.45, "polarisation_of_plasmon_and_onset": "across c", "lowest_plasmon_eV": 19.85, "interband_onset_eV": null, "reflectance_percent": {"450 nm": 38, "550 nm": 41, "633 nm": 50, "650 nm": 53}, "permittivity_at_633_nm": {"ε1": -2.3, "ε2": 10}, "dip_in_reflectance": {"wavelength_nm": 490, "reflectance_percent": 34}, "interband_ε2": {"0.5 eV": 16, "0.75 eV": 5.9, "1 eV": 13, "1.25 eV": 10, "1.5 eV": 9.0, "2 eV": 9.4, "3 eV": 8.6, "5 eV": 9.1}, "plasmonic_quality_−ε1/ε2_at_633_nm": 0.22, "colour_CIELAB": {"L*": 70, "a*": 7, "b*": 5, "C*": 9}, "sunlight_absorbed_by_an_opaque_piece_percent": 49, "daylight_through_a_10_nm_film_percent": 47, "width_of_hyperbolic_range_eV": 0.27, "absorption_of_a_small_sphere_in_water_um2_per_um3": {"400 to 700 nm": 20, "700 to 1350 nm": 6.2}, "mean_interband_ε2_from_800_to_2500_nm": 9.5}, "ground_state": {"method": "r²SCAN", "program": "dft", "energy_above_hull_meV_per_atom": 4, "magnetic_order": "none"}, "notes_on_the_results": {"notes": ["The free electrons' plasma energy is 4.58 eV (5.3 across c and 2.5 along c). The plasmon is given for light polarised across c, where the crystal conducts best. That polarisation's ε₁ first rises through zero at 2.47 eV, but with an ε₂ of 7.7 that is too damped to count as a plasmon. The lowest zero that is sharp, or has little loss, is the plasmon at 19.85 eV.", "Up to 8 eV, the mean ε₂ of the transitions between bands has local peaks of 14 at 1.1 eV, 19 at 1.7 eV, 9.3 at 3.3 eV and 13 at 5.5 eV. For light polarised across c, the ε₂ of the transitions between bands is already over 1 at 0.3 eV, the lowest energy that is looked at, so no onset is given. A clear window, in which it stays under 1 just above the plasmon, is looked for only where the plasmon lies under 5 eV.", "At 633 nm, by axis, ε is −5.8 + 10i across c and 4.8 + 9.7i along c. Depending on the polarisation, it reflects 57% across c and 36% along c, a contrast of 22 points by the unrounded values.", "Between 0.5 and 5 eV, a small sphere of it in water absorbs with its most prominent peak at 4.16 eV, where its cross-section for each volume is 42 μm² per μm³ and ε is 0.19 + 5.5i for the polarisation that absorbs most. The sphere's plasmon needs ε₁ near −3.5 and a small ε₂.", "From 0.70 eV to 0.97 eV the crystal is hyperbolic: ε₁ is negative for one polarisation and positive for another, and in both larger in size than ε₂. The loss matters least at 0.89 eV, where ε is −26 + 15i across c and 9.1 + 5.1i along c. Its lower end is set by the positive ε₁, and just beyond it ε is 4.5 + 4.7i along c. Its upper end is set by the negative ε₁, and just beyond it ε is −18 + 18i across c."]}, "run_times": {"this_property": ["r²SCAN single point with independent-particle optics (4 atoms, 845 k-points, 50 bands, k·p interpolation between the k-points): 34 s on 4 vCPUs (AMD EPYC)."]}}